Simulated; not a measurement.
{"formula": "Hf2RhPd5", "space_group": "Pbam", "property": "orbital make-up of the electronic states", "method": {"name": "r²SCAN, with Löwdin's projections of the states", "program": "our DFT code", "known_error": "In our tests on 61 crystals, our DFT code and VASP agreed within 0.05 eV on a centre and 1 point on a share nine times in ten, but another choice of orbitals often changes a share by 10 to 60% of itself, and typically moves a centre by 0.1 eV, or by 0.3 for an early metal's d and 0.7 for a metal's p."}, "notes": ["Our DFT code projects the states on free atoms' orbitals, made orthogonal by Löwdin's method, and our own script averages over energy, so counts and shares are approximate.", "A shell's centre is the mean energy of the middle 80% of its filled states, over all its element's atoms, and its marks are the means around their 10% and 90% points. Its count includes its share of the bonds, so a formally empty shell has one too.", "Energies are from the Fermi level, and states are counted down to −12 eV, or −17 for Hf 5d. A shell may have gaps between its marks, so its centre is a mean and needn't be a level. Weight in a distant band can pull a mark far out, and the centre too.", "Densities of states are of both spins, and are converged to about 5%, except beside narrow peaks and in dips. Those at the Fermi level are averaged over about 0.1 eV, so beside a steep edge they take in its tail.", "The rest of the states lies in shells that aren't named, such as most elements' outer s, or in no orbital, as between the atoms. Most metals' empty p shells aren't projected on, so their neighbours' counts and shares take in part of that weight.", "These states are calculated without spin–orbit coupling, which would split Hf 5d."], "structure": {"cell": {"a": 5.639, "b": 11.279, "c": 3.934}, "sites": [["Hf", "4g", 0.2356, 0.1203, 0], ["Rh", "2b", 0, 0, 0.5], ["Pd", "2d", 0, 0.5, 0.5], ["Pd", "4g", 0.2424, 0.3734, 0], ["Pd", "4h", 0.0114, 0.7495, 0.5]], "relaxed_in": "r²SCAN", "starting_structure": "a calculated one from the Alexandria database"}, "values": {"filled_shells": {"Hf 5d": {"electrons_per_atom": 2.8, "centre_eV": -3.06, "lower_mark_eV": -5.1, "upper_mark_eV": -0.7}, "Rh 4d": {"electrons_per_atom": 8.4, "centre_eV": -2.24, "lower_mark_eV": -4.5, "upper_mark_eV": -0.5}, "Pd 4d": {"electrons_per_atom": 9.2, "centre_eV": -3.12, "lower_mark_eV": -4.9, "upper_mark_eV": -1.2}}, "states_at_the_fermi_level_per_eV_per_atom": 0.42, "mean_states_per_eV_per_atom_in_ranges_from_the_fermi_level": {"−1.5 to 0 eV": 0.95, "−0.3 to 0 eV": 0.62, "0 to 0.3 eV": 0.21, "0 to 1.5 eV": 0.096}, "shares_at_the_fermi_level_percent": {"Pd 4d": 45, "Rh 4d": 27, "Hf 5d": 12, "the rest": 16}, "states_at_the_fermi_level_per_eV_per_atom_of_its_element": {"Hf 5d": 0.19, "Rh 4d": 0.9, "Pd 4d": 0.3}}, "ground_state": {"method": "r²SCAN", "program": "our DFT code", "energy_above_hull_meV_per_atom": 0, "magnetic_order": "none"}, "notes_on_the_results": {"notes": ["Within 1.5 eV of the Fermi level the density of states, per eV and atom and averaged over about 0.1 eV, is highest (1.33) at the lower end of that range. Within 1.5 eV of the Fermi level it is lowest (0.035) at +0.90 eV."]}, "run_times": {"this_property": ["Our DFT code, r²SCAN single point with density of states (16 atoms, 252 k-points, 1,224-point k-mesh for the density of states): 61 s on 16 vCPUs (AMD EPYC)."]}}